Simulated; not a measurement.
{"formula": "PbIrCl6", "space_group": "P-1", "property": "electric field gradients and quadrupole couplings", "method": {"name": "r²SCAN+rVV10", "program": "dft", "known_error": "These runs use the DFT code's usual PAW data, as the ground state did."}, "notes": ["The gradients are for atoms at rest. Vzz is the tensor's principal value of largest size. A coupling is the size of eQVzz/h, for the isotope's tabulated quadrupole moment Q (Stone, IAEA, INDC(NDS)-0833, 2021). A site's number counts its element's sites in the structure's order.", "Spin–orbit coupling is left out, which can move the gradients at and beside Pb and Ir. In our tests it moved some heavy elements' by next to nothing, and Bi's in Bi₂Se₃ by over half.", "We haven't compared a gradient at Pb with measurement, so the known error doesn't cover it.", "The gradients are those of the magnetic state, whose order, uneven filling of the orbitals or slight distortion can give a site a gradient or an asymmetry that the structure's symmetry forbids. Where it makes a site's atoms differ, the largest is given. An NQR line leaves out the hyperfine field of that order, which would split it.", "The gradient at Ir depends on how its open d shell is filled, which spin–orbit coupling, left out here, can change. In our tests on four salts of Fe with nearly degenerate d orbitals, the splittings were mostly 1.6 to 3 times too large.", "The remaining notes are on the crystal's structure and ground state.", "Without a U, the gap in r²SCAN+rVV10 of a compound with moments on an open d shell can be several times too narrow.", "The magnetic orders were compared without spin–orbit coupling, which is strong on Ir, and can change which is lowest.", "r²SCAN+rVV10 can choose the wrong magnetic order, or give one to a crystal that really has none."], "caution": "Some of these results are doubtful; see the notes after them.", "structure": {"cell": {"a": 6.235, "b": 6.3, "c": 10.225, "alpha": 88.15, "beta": 87.53, "gamma": 82.96}, "sites": [["Pb", "2i", 0.0687, 0.4821, 0.7585], ["Ir", "1a", 0, 0, 0], ["Ir", "1h", 0.5, 0.5, 0.5], ["Cl", "2i", 0.0991, 0.0516, 0.2115], ["Cl", "2i", 0.1641, 0.6991, 0.4885], ["Cl", "2i", 0.2059, 0.6625, 0.007], ["Cl", "2i", 0.3002, 0.1462, 0.9152], ["Cl", "2i", 0.3405, 0.2028, 0.5696], ["Cl", "2i", 0.4958, 0.402, 0.2802]], "relaxed_in": "r²SCAN+rVV10", "starting_structure": "a guess, made by putting other elements into another crystal's structure, and relaxing or resizing it with learned potentials"}, "values": {"sites": {"Pb": {"Vzz_1e21_V_per_m2": 4.87, "asymmetry": 0.92}, "Ir1": {"Vzz_1e21_V_per_m2": -27.4, "asymmetry": 0.17, "Vzz_axis": "at 86° to its shortest bond (to Cl)", "isotope": "191Ir", "quadrupole_coupling_size_MHz": 541, "highest_NQR_line_MHz": 272}, "Ir2": {"Vzz_1e21_V_per_m2": -25.7, "asymmetry": 0.06, "Vzz_axis": "towards a neighbouring Cl", "isotope": "191Ir", "quadrupole_coupling_size_MHz": 507, "highest_NQR_line_MHz": 254}, "Cl1": {"Vzz_1e21_V_per_m2": 19.2, "asymmetry": 0.19, "isotope": "35Cl", "quadrupole_coupling_size_MHz": 37.9, "highest_NQR_line_MHz": 19.0}, "Cl2": {"Vzz_1e21_V_per_m2": 18.4, "asymmetry": 0.2, "isotope": "35Cl", "quadrupole_coupling_size_MHz": 36.3, "highest_NQR_line_MHz": 18.3}, "Cl3": {"Vzz_1e21_V_per_m2": 18.7, "asymmetry": 0.32, "isotope": "35Cl", "quadrupole_coupling_size_MHz": 37.0, "highest_NQR_line_MHz": 18.8}, "Cl4": {"Vzz_1e21_V_per_m2": 18.5, "asymmetry": 0.3, "isotope": "35Cl", "quadrupole_coupling_size_MHz": 36.5, "highest_NQR_line_MHz": 18.5}, "Cl5": {"Vzz_1e21_V_per_m2": 18.3, "asymmetry": 0.44, "isotope": "35Cl", "quadrupole_coupling_size_MHz": 36.2, "highest_NQR_line_MHz": 18.7}, "Cl6": {"Vzz_1e21_V_per_m2": 19.1, "asymmetry": 0.66, "isotope": "35Cl", "quadrupole_coupling_size_MHz": 37.7, "highest_NQR_line_MHz": 20.2}}}, "ground_state": {"method": "r²SCAN+rVV10", "program": "dft", "energy_above_hull_meV_per_atom": 0, "magnetic_order": "antiferromagnetic", "kind_of_order_is_decided_in_this_method": false}, "notes_on_the_results": {"notes": ["By Löwdin's projections in the DFT code, Ir1's d orbitals hold 7.42 electrons, and dxy + dx²−y² − (dxz + dyz)/2 − dz² is −0.44, with z along the axis of Vzz; Ir2's d orbitals hold 7.42 electrons, and dxy + dx²−y² − (dxz + dyz)/2 − dz² is −0.42, with z along the axis of Vzz. These counts move charge from anions to cations, so they compare only between sites with like neighbours, and to about 0.03 electron. A positive imbalance makes Vzz more positive, but uneven p orbitals, which aren't counted, often outweigh it.", "The gradient at Ir1 and Ir2 is less sure than the known error says.", "Where the asymmetry is near 1, Vzz's sign and axis say little.", "The remaining notes are on the crystal's structure and ground state.", "The crystal's relaxation began in space group C2/c with 16 atoms in the primitive cell, and didn't keep that symmetry.", "The magnetic order is undecided, since the lowest states are too close to rank with confidence.", "We don't give the band gap with spin–orbit coupling, which is in doubt."]}, "run_times": {"this_property": ["r²SCAN+rVV10 single point with electric field gradients (32 atoms, 128 k-points, spin-polarised): 5.5 min on 16 vCPUs (Intel Xeon).", "r²SCAN+rVV10 single point (32 atoms, 128 k-points, spin-polarised): 6.4 min on 16 vCPUs (Intel Xeon).", "Together these used 3.2 vCPU-hours."]}}